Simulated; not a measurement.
{"formula": "KBaI2Br", "space_group": "Cmcm", "property": "band gap", "method": {"name": "HSE06, without phonons or spin–orbit coupling, but for the values that name the coupling", "program": "dft"}, "notes": ["The change that spin–orbit coupling makes to the gap is from HSE06 made self-consistent with it.", "Coordinates of k are in the reciprocal axes of the conventional cell."], "values": {"band_gap_eV": 4.47, "gap_type": "indirect", "valence_top_at": "Γ", "conduction_bottom_at": "zone-boundary point k = (0, 1, 0)", "least_direct_gap_eV": 4.62, "least_direct_gap_at": "zone-boundary point k = (0, 1, 0)", "band_gap_with_spin_orbit_eV": 4.25, "least_direct_gap_with_spin_orbit_eV": 4.49}, "structure": {"cell": {"a": 4.88, "b": 15.531, "c": 11.41}, "sites": [["K", "4c", 0, 0.2669, 0.25], ["Ba", "4a", 0, 0, 0], ["I", "8f", 0, 0.3526, 0.5654], ["Br", "4c", 0, 0.9094, 0.25]], "relaxed_in": "r²SCAN+rVV10", "starting_structure": "a calculated one from the Alexandria database"}, "ground_state": {"method": "r²SCAN+rVV10", "program": "dft", "energy_above_hull_meV_per_atom": 85, "band_gap_eV": 3.87, "band_gap_with_spin_orbit_eV": 3.67, "magnetic_order": "none"}, "notes_on_the_results": {"on_the_method": {"known_error": "In our tests on ten ionic halides to which it gave 4 to 6 eV, HSE06 was 1.1 to 2.6 eV narrower than the measured band gap."}}, "run_times": {"this_property": ["HSE06 single point with band energies (10 atoms, 12 k-points, bands at 3 k-points): 28 s on 16 vCPUs (Intel Xeon).", "HSE06 single point (10 atoms, 12 k-points): 12 s on 16 vCPUs (Intel Xeon).", "HSE06+SOC single point (10 atoms, 12 k-points): 82 s on 16 vCPUs (Intel Xeon).", "Together these used 33 vCPU-minutes."]}}